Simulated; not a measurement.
{"material": "amorphous Zn₄₂Ga₂₉Ge₂₉ oxide", "nominal_atomic_percent": {"Ga": 11.91, "Ge": 11.91, "O": 58.93, "Zn": 17.25}, "how_its_cells_were_made": "The learned potential PET-MAD-S 1.6 cooled 6 melts of about 101 atoms (starting temperature 3200 to 3900 K) at 71 to 86 K/ps, with its pressure corrected to DFT's, to 45% of their starting temperature, and then to 300 K in a few ps. VASP, in r²SCAN+rVV10 without spin, then relaxed each glass's atoms and volume at 0 K. Springs kept the hot anions from pairing. So fast a quench leaves more disorder than a real glass has, and the composition may really crystallise or unmix.", "cells": 6, "density": {"method": "The volume that VASP's r²SCAN+rVV10 gave after the learned potential's quench.", "known_error": "It was 4% from the measured density (root mean square) in 45 oxide glasses and dense films.", "g_per_cm3": 5.11}, "thermal_conductivity": {"method": "Calculated by the harmonic theory of Allen and Feldman, in r²SCAN+rVV10 without spin, by our plane-wave PAW DFT code. That relaxed each cell's atoms again at its volume, to 0.003 eV/Å, and found its force constants by perturbation theory, at 500 eV and Γ. They were interpolated to 4×4×4 wavevectors, with the long-ranged forces of the Born charges. A mode's diffusivity sums its couplings to the others by the heat flux, and we gave that sum's delta function a Gaussian's standard deviation of 1 to 1.1 meV, which is four spacings of the lower half of the modes. The modes have Bose–Einstein statistics, and the structure is frozen at every temperature. Anharmonicity, the long free paths of sound waves, any electrons' heat and a film's interfaces are left out.", "known_error": "It usually reads low, and it failed its check on films. For about 55 bulk oxide glasses at room temperature, it gave a median 0.8 of the measured value, and 0.65 to 1.1 for eight in ten. About a quarter of those were measured as diffusivities, which we multiplied by our own heat capacities. For 19 oxide and nitride films the median was 0.8 too, but that range was 0.5 to 1.6, and it predicted the changes between one laboratory's films no better than assuming none. In–Zn and In–Ga–Zn oxides read 0.45 to 0.75, and no oxide of Hf or Zr could be checked. Other temperatures are nearly unchecked, and the cold values can be much lower still, as Si₃N₄'s was at 100 K.", "numerical_tests": "In tests on three to fourteen oxide cells each, other k-points, a higher cutoff or HSE06 moved the value at 300 K by under 2%. Twice the atoms moved Al₂O₃'s by 2%, and SiO₂'s by −1 ± 8%. VASP's force constants, with our own sum, agreed within 3% in two cells.", "cautions": ["Some of these results are doubtful; see the notes after them."], "at_300_k_w_per_m_k": 0.776, "its_standard_error_over_the_cells": 0.02, "by_cell_at_300_k_w_per_m_k": {"1": 0.787, "2": 0.773, "3": 0.758, "4": 0.703, "5": 0.829, "6": 0.804}, "thermal_diffusivity_at_300_k_mm2_per_s": 0.306, "by_temperature_w_per_m_k": {"100 K": 0.454, "150 K": 0.589, "200 K": 0.675, "250 K": 0.734, "300 K": 0.776, "400 K": 0.827, "500 K": 0.855, "600 K": 0.872}, "notes_on_the_results": {"cautions": ["In cells 1 and 4, some interpolated modes away from Γ are imaginary, and are left out."]}}, "minimum_thermal_conductivity": {"method": "Cahill and Pohl's formula, for comparison, with the speeds of sound from Voigt's averages of VASP's r²SCAN+rVV10 elastic constants. For those a learned potential proposed how the ions follow a strain.", "known_error": "For about 75 oxides and nitrides, the value at 300 K was a median 1.0 times the measured one, and 0.7 to 1.6 for eight in ten. Such cells' Young's moduli average about a fifth under the measured ones, so the speeds are probably a tenth low.", "longitudinal_and_transverse_speeds_km_per_s": [4.85, 2.55], "at_300_k_w_per_m_k": 0.94, "at_high_temperature_w_per_m_k": 1.0}, "thermodynamics": {"method": "Our harmonic sums over the same r²SCAN+rVV10 modes of our DFT code, at constant volume.", "known_error": "They weren't checked against measurements. They leave out anharmonicity, expansion, the glass transition and the configurational entropy.", "heat_capacity_j_per_g_k": {"100 K": 0.22, "150 K": 0.319, "200 K": 0.395, "250 K": 0.452, "300 K": 0.496, "400 K": 0.553, "500 K": 0.587, "600 K": 0.607}, "vibrational_entropy_at_300_k_j_per_k_and_mole_of_atoms": 20.5, "zero_point_energy_mev_per_atom": 69.3}, "vibrations": {"method": "Our sums over the same harmonic r²SCAN+rVV10 modes and Allen–Feldman diffusivities of our DFT code, with the cells pooled. A participation ratio is 1 where all atoms share a mode's energy equally.", "known_error": "They weren't checked against measurements. In four cells of various glasses, VASP's wavenumbers agreed within about 5 cm⁻¹ (root mean square). So small a cell describes the lowest band poorly, and overstates a localised mode's participation ratio.", "columns": ["per cent of the modes", "their mean diffusivity in mm²/s", "per cent of the conductivity at 300 K", "their mean participation ratio at Γ", "per cent of the infrared intensity at Γ, by the Born charges of every cell"], "by_wavenumber_per_cm": {"0 to 50": [1.8, 0.808, 6.4, 0.21, 0.2], "50 to 100": [8.3, 0.476, 17.1, 0.31, 0.9], "100 to 150": [11.0, 0.419, 19.5, 0.35, 1.8], "150 to 200": [9.8, 0.382, 15.4, 0.41, 3.0], "200 to 250": [8.7, 0.324, 11.2, 0.43, 4.9], "250 to 300": [8.2, 0.274, 8.5, 0.42, 6.5], "300 to 350": [6.9, 0.216, 5.3, 0.37, 5.6], "350 to 400": [5.3, 0.162, 2.9, 0.28, 5.4], "400 to 450": [4.4, 0.162, 2.2, 0.21, 9.0], "450 to 500": [4.8, 0.183, 2.6, 0.21, 10.4], "500 to 550": [5.3, 0.182, 2.6, 0.2, 11.1], "550 to 600": [4.9, 0.174, 2.1, 0.18, 8.2], "600 to 650": [3.6, 0.156, 1.2, 0.14, 5.9], "650 to 700": [3.2, 0.116, 0.7, 0.11, 6.4], "700 to 750": [4.4, 0.132, 1.0, 0.12, 7.9], "750 to 800": [4.0, 0.139, 0.9, 0.11, 6.4], "800 to 850": [2.9, 0.088, 0.4, 0.07, 3.2], "850 to 900": [1.6, 0.049, 0.1, 0.04, 1.8], "900 to 950": [0.8, 0.038, 0.0, 0.03, 1.3], "950 to 1000": [0.1, 0.016, 0.0, 0.01, 0.1]}}, "dielectric_response": {"method": "Perturbation theory in r²SCAN+rVV10 by our DFT code, on a shifted 2×2×2 mesh, with the ions' part from the harmonic modes at Γ. One soft mode can dominate that part in a cell, so these are medians over every cell.", "known_error": "These weren't themselves checked against measurements. In 356 oxide cells both constants were a median 2% above those of a method in VASP, whose static constant erred by about 25% against measured oxides. That one was 1.6 to 1.8 times too high for five of nine films with much La or Zr, and only 0.4 to 0.6 of the four highest measured constants, those of Nb₂O₅, SrTa₂O₆, LaLuO₃ and a bismuth borate.", "electronic_dielectric_constant": 3.58, "static_dielectric_constant": 11.4, "mean_born_charges_e": {"Ga": 2.95, "Ge": 3.39, "O": -1.92, "Zn": 2.17}}, "run_times": ["r²SCAN+rVV10 relaxation, perturbation theory with a field and Allen–Feldman sums in our DFT code, 6 runs (100 to 102 atoms): 559 to 666 s each on 16 vCPUs (AMD EPYC)."]}